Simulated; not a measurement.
{"formula": "Li2MgNpS4", "space_group": "P2/m", "property": "magnetic ground state among collinear orders", "method": {"name": "r²SCAN", "program": "dft", "known_error": "On compounds of Ce, Yb and the actinides in our tests, it told rightly whether a magnet has a net moment or is an antiferromagnet in 29 of 41, and gave moments to 30 of 43 that have no magnetic order."}, "notes": ["The moments are spins alone, and a site's is that within a sphere whose radius is about 0.4 of its atom's shortest bond.", "A label such as S1 counts that element's sites, in the structure's order.", "The values with spin–orbit coupling rest on a further run, with no atom moved and the spins started along c. All the others leave it out. A small change in an actinide's spin doesn't show that the coupling matters little.", "A partly filled 5f shell has several states in r²SCAN, and a calculation can end in one that is up to 0.1 eV per atom above the lowest, with another gap and another ranking of the magnetic orders.", "The moments on neptunium are the spins alone, without the orbital moment, which opposes the spin and is usually as large or larger. The real moments on neptunium, and their order, may be quite different, or they may vanish.", "r²SCAN puts the filled 5f levels of neptunium too high and the empty ones too low, so the real gap may be much wider than r²SCAN's."], "caution": "Some of these results are doubtful; see the notes after them.", "values": {"magnetic_order": "antiferromagnetic", "kind_of_order_is_decided_in_this_method": true, "net_moment_μB_per_formula_unit": 0.0, "site_moments_μB": {"Np": [2.91, -2.91], "S1": [0.04, -0.04], "S2": [0.04, -0.04]}, "with_spin_orbit": {"sizes_of_spin_moments_μB": {"Np": 2.76}}, "without_it_on_the_same_k_points": {"sizes_of_spin_moments_μB": {"Np": 2.91}}, "list_of_orders": [{"order": "the ground state's order (spins opposed in none of the Np–Np pairs at 3.87 Å and all at 6.50 Å)", "energy_meV_per_magnetic_atom": -0.9}, {"order": "spins opposed in none of the Np–Np pairs at 3.87 Å and half at 6.50 Å", "energy_meV_per_magnetic_atom": -0.8}, {"order": "parallel spins", "energy_meV_per_magnetic_atom": 0}, {"order": "spins opposed in half of the Np–Np pairs at 3.87 Å and half at 6.50 Å", "energy_meV_per_magnetic_atom": 0.2}, {"order": "spins opposed in all of the Np–Np pairs at 3.87 Å and half at 6.50 Å", "energy_meV_per_magnetic_atom": 2.1}]}, "structure": {"cell": {"a": 6.502, "b": 3.869, "c": 6.497, "beta": 108.89}, "sites": [["Li", "1a", 0, 0, 0], ["Li", "1e", 0.5, 0.5, 0], ["Mg", "1f", 0, 0.5, 0.5], ["Np", "1g", 0.5, 0, 0.5], ["S", "2m", 0.2404, 0, 0.7394], ["S", "2n", 0.2475, 0.5, 0.2492]], "relaxed_in": "r²SCAN", "starting_structure": "a calculated one from the Alexandria database"}, "ground_state": {"method": "r²SCAN", "program": "dft", "energy_above_hull_meV_per_atom": 5}, "notes_on_the_results": {"notes": ["By their coarse meshes of k-points, the list's energies can be several meV off.", "Spins are parallel out to 3.87 Å, and opposed in all of the Np–Np pairs at 6.50 Å and in 4/5 at 7.56 Å. The spins form alternating (1 0 −1) layers, 5.3 Å apart.", "This is the lowest state found from ten collinear starts. The list's distances and energies, per Np, are from rougher runs with fewer k-points, on the structure relaxed from parallel spins. With the full k-points, and relaxed only where that promised a gain, this state lies 1.1 meV per Np below parallel spins. Relaxing this order promised next to no gain, so its structure is the one to which the parallel start relaxed. The list leaves out further states, from +2.8 up."]}}